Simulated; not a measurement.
{"film": "amorphous In–Ga–Zn oxide (In:Ga:Zn = 1:4:1)", "defect": "one added H", "method": "Plane-wave PAW DFT in VASP 6.6.1, with the potentials In_d, Ga_d_GW, Zn, O and H, at 450 eV, in a periodic amorphous cell of about 72 metal atoms, made self-consistent at the one k-point (¼, ¼, ¼). Each run begins with a rough one in PBEsol, which in a charged cell gives a BRMIX warning, as it starts from neutral atoms. Every run is a single point at a structure that r²SCAN relaxed in our DFT code, in a cell that a learned potential had quenched. A defect's structure is a minimum from a search about one site. It needn't be the lowest there, nor its charge the stable one. The cell has one defect for about 100 O, and a uniform background cancels any charge. Its O are matched to the perfect film's by the least movement, which also names any vacant site, and a distance from the defect is from the nearest of that site and its H. r²SCAN and LAK are meta-GGAs, and HSE06 is a screened hybrid. A shift is a core electron's binding energy, as XPS sees it, less its element's mean in the perfect cell. An initial-state shift has no hole, and is that of the depth of r²SCAN's 1s level, for the metals too. A shift with the hole comes from the cost in total energy of taking an electron from one atom's O 1s, In 3d, Ga 2p or Zn 2p shell and out of the cell, while the valence electrons relax, without spin, and the atoms and the other core electrons are held. That cost less the 1s level's depth is set against its mean over eight O, or two atoms of that metal, drawn at random from the perfect cell, and the difference is added to the initial-state shift. A defect's cell is aligned with the perfect one on the levels of the half of the atoms that lie furthest from the defect. The atoms described are any hydroxyl's O, the nearest metal to any H on metal and, where electrons are trapped, the nearby metal or pair of metals whose spheres gain most s electrons in r²SCAN. Beside an H, those must also match the metals that hold the electrons in our DFT code. If that leaves no O or no metal, the most changed one is added, which is that within 4 Å whose 1s level the defect moves most, up or down. In, Ga and Zn count as bonded to O within 2.65, 2.35 and 2.5 Å, and to H within 2.45, 2.2 and 2.25, and H to O within 1.3.", "film's_making": "The film is modelled by 8 cubic, periodic and stoichiometric cells of 174 atoms, with no surface and no hydrogen of their own. A learned potential cooled each from a melt, at 10 K/ps from 1,900 to 700 K, at no pressure. r²SCAN relaxed the cells to zero pressure, though a cube keeps a shear stress of about 1 GPa, and aged them: it put a vacancy (neutral, and +2) or a proton at each O, or a hydride beside each metal atom, relaxed, undid that and relaxed again, and kept any form that was over 0.04 eV lower with no O–O or metal–metal bond. A wider search can still find lower ones. A sputtered or ALD film isn't made so, and its structure may differ.", "known_errors": "An initial-state shift can have the wrong sign beside a defect: in our first 450 or so defects, r²SCAN's hole added 0.4 to 1.0 eV at a hydroxyl, and took 0.3 to 1.0 eV from a metal with trapped electrons, 0.2 ± 0.1 from a hydride's metal and 0.1 ± 0.2 from an O beside a vacancy. Beside a charged defect that was alone, with no free carriers, the shifts would be roughly 0.2 eV higher for each positive charge and lower for each negative one, which can be 100% of them, and that isn't added. The few drawn atoms leave the zero of the shifts with a hole unsure by about 0.04 eV, or 8% of a shift of 0.5 eV. In five defects' cells, a cutoff of 600 eV or four k-points moved r²SCAN's shifts by at most 0.01 eV, or 2% of their mean size. Between gases, such shifts were within about 5% of those of PySCF with all electrons, though each metal had only two or three gases. No larger cell was tried, and no second code has repeated a film.", "lab_check": "Against hydroxyls' measured O 1s shifts in eight crystalline hydroxides and oxyhydroxides, r²SCAN's were 14% (0.16 eV) off on average, mostly too small, which passes our bar of 25%. LAK's and HSE06's were 12% off. In amorphous InGaZnO₄, ZnGa₂O₄ and ZnAl₂O₄, seven separations of O 1s from a metal's line, less the same in that metal's own oxide, were 92% (0.23 eV) off in r²SCAN, which misses that bar, though the sources themselves scatter by 0.1 to 0.3 eV. The shifts of metal–metal bonds in GaSe and InSe had the right sign and were 33% too small, but are too few for a test. No shift at a vacancy or a hydride was checked.", "series": "XPS shifts: added H atoms in amorphous In–Ga–Zn oxide (In:Ga:Zn = 1:4:1)", "cell": {"name": "cell 6, site 131", "atoms_with_no_defect": "In12 Ga48 Zn12 O102", "side_Å": 13.08, "film's_density_g/cm³": 5.53}, "charge": "−1", "hydrogen_is": "a hydroxyl", "atoms_within_4_Å_of_the_defect_or_described_below,_by_their_numbers_in_this_cell,_xyz_in_Å": "H 174: 0.00 0.00 0.00; O 84: 0.70 -0.07 0.67; O 102: -1.84 -0.70 -0.88; O 97: 0.99 -1.30 -1.61; Ga 53: -0.63 -0.80 -2.25; Ga 37: -0.01 -0.72 2.56; In 11: 1.57 1.63 1.47; In 5: 1.55 -2.24 0.30; O 138: -1.45 0.40 2.41; Zn 66: -2.67 -0.10 0.97; O 103: 0.06 -2.36 1.75; In 6: -2.13 2.50 -0.90; O 91: 1.63 0.10 3.02; O 131: -0.62 0.71 -3.36; O 135: 2.58 2.45 -0.10; Ga 51: 0.15 3.13 -1.79; O 72: 0.13 2.84 2.31; O 80: 1.57 2.20 -2.53; O 159: -3.26 1.68 0.57; Ga 23: -3.13 -2.07 -1.02", "about_this_form": ["A wider search in r²SCAN has since found a lower form at this site and charge.", "Its H is bonded as at charge +1, and metals nearby trap the two further electrons. Except in Ga-rich films with no In, such forms nearly always lie over their site's form at +1 in HSE06, even with the Fermi level at the conduction edge.", "The film doesn't go back once this defect is undone, so its changes include a lasting rearrangement."], "atoms": [{"line": "O 1s of atom 84", "is": "a hydroxyl's O", "neighbours_(and_how_many_O_each_metal_has)": "In at 2.08 Å (5 O), Ga at 2.13 Å (5 O), In at 2.36 Å (6 O); H at 0.965 Å", "from_the_defect_Å": 0.97, "in_the_perfect_film": "Ga at 1.87 Å (4 O), In at 2.07 Å (4 O), In at 2.18 Å (5 O)", "moved_from_there_Å": 2.67, "initial-state_shift_in_r²SCAN_eV": 0.77, "of_which_the_change_from_the_perfect_film_eV": 0.47, "shift_with_the_hole_eV": {"r²SCAN": 1.24, "LAK": 1.37, "HSE06": 1.28}}, {"line": "In 3d of atom 6", "is": "a metal with a share of the trapped electrons", "neighbours": "O at 2.03, 2.14 and 2.19 Å; nearest metal Ga at 2.53 Å", "from_the_defect_Å": 3.4, "in_the_perfect_film": "O at 2.00, 2.07, 2.07 and 2.09 Å; nearest metal Ga at 3.01 Å", "moved_from_there_Å": 0.23, "s_electrons_gained_in_r²SCAN": 0.16, "initial-state_shift_in_r²SCAN_eV": 0.17, "of_which_the_change_from_the_perfect_film_eV": -0.2, "shift_with_the_hole_eV": {"r²SCAN": -0.25, "LAK": -0.23, "HSE06": -0.28}}, {"line": "Ga 2p of atom 51", "is": "a metal with a share of the trapped electrons", "neighbours": "O at 1.85, 1.86 and 1.89 Å; nearest metal In at 2.53 Å", "from_the_defect_Å": 3.61, "in_the_perfect_film": "O at 1.82, 1.85, 1.87 and 1.87 Å; nearest metal In at 3.01 Å", "moved_from_there_Å": 0.29, "s_electrons_gained_in_r²SCAN": 0.07, "initial-state_shift_in_r²SCAN_eV": 0.14, "of_which_the_change_from_the_perfect_film_eV": 0.01, "shift_with_the_hole_eV": {"r²SCAN": -0.29, "LAK": -0.34, "HSE06": -0.31}}], "other_atoms_within_4_Å": {"columns": "the atom (and its neighbours), its distance from the defect in Å, its initial-state shift in r²SCAN, and the change in that from the perfect film, in eV", "rows": ["O 102 (Ga2Zn) 2.16 0.06 0.11", "O 97 (In2Ga) 2.29 -0.28 -0.40", "Ga 53 (4 O) 2.47 -0.16 -0.05", "Ga 37 (5 O, was 4 O) 2.66 -0.14 -0.31", "In 11 (5 O) 2.70 0.29 -0.29", "In 5 (6 O, was 5 O) 2.74 0.22 0.01", "O 138 (Ga2Zn) 2.84 0.10 -0.37", "Zn 66 (4 O) 2.85 0.21 0.09", "O 103 (InGa2) 2.94 -0.51 -0.37", "O 91 (InGa2) 3.44 0.33 -0.55", "O 131 (Ga3) 3.49 0.59 0.02", "O 135 (InGa2) 3.56 -0.11 -0.05", "O 72 (In2Ga) 3.67 0.03 0.15", "O 80 (Ga3) 3.70 0.15 0.09", "O 159 (InGaZn) 3.71 -0.17 -0.10", "Ga 23 (4 O) 3.89 -0.32 -0.01"]}, "initial-state_shifts_in_r²SCAN_of_the_cell's_101_O_other_than_a_hydroxyl's": {"mean_change_from_the_perfect_film_of_the_10_within_4_Å_eV": -0.15, "greatest_eV": {"here": 0.77, "at_the_same_sites_in_the_perfect_film": 0.88}, "number_over_+0.8_eV": {"here": 0, "at_the_same_sites_in_the_perfect_film": 1}}, "rough_addition_to_the_shifts_beside_the_defect_if_it_were_alone,_with_no_background_or_free_carriers,_as_a_point_charge_in_the_film's_calculated_static_permittivity_eV": -0.22, "mean_seconds_for_one_hole_on_16_vCPUs,_with_the_last_two_starting_from_r²SCAN's_orbitals": {"the start in PBEsol": 243, "r²SCAN": 408, "LAK": 423, "HSE06": 2568}, "run_times": ["r²SCAN ground state, with core levels and field gradients, in VASP, 2 runs (174 to 175 atoms): 579 to 870 s each on 16 vCPUs (AMD EPYC, Intel Xeon).", "single points with a core hole in r²SCAN, then LAK, then HSE06, in VASP, 3 runs (175 atoms): 2,555 to 4,200 s each on 16 vCPUs (AMD EPYC, Intel Xeon).", "LAK ground state, with core levels and field gradients, in VASP (175 atoms): 771 s on 16 vCPUs (AMD EPYC).", "HSE06 ground state, with core levels and field gradients, in VASP (175 atoms): 2,559 s on 16 vCPUs (AMD EPYC)."]}